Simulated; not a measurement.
{"formula": "Ti6Si2P", "space_group": "P-62m", "property": "optical response and colour of a metal", "method": {"name": "r²SCAN", "program": "dft", "known_error": "In our tests on 21 metals, its reflectance near 633 nm missed the measured one by 4 percentage points in the median, but by 19 to 28 in copper, TiN and AuAl₂, and in an earlier test by 38 in VN."}, "notes": ["The spectrum is that of independent particles, without local fields or spin–orbit coupling. The free electrons' damping isn't calculated, but taken as 0.1 eV. The transitions between bands are smeared by 0.1 eV, and their lifetimes, which would smooth peaks and dips, are left out.", "A reflectance is a flat surface's at normal incidence, and the colour is that of its mirror reflection in daylight. They and ε are means over polarisations. The film is free-standing and has that mean ε, and the sunlight is AM1.5G. The sphere is far smaller than the wavelength, and a value for a range is a mean over photon energy. The dip is the lowest clear local minimum from 390 to 750 nm, and its place is only rough.", "The lowest plasmon is taken as the first energy at which ε₁ rises through zero with an ε₂ under 2, or under 5 if that zero is sharp. The strongest peak of energy loss can lie far higher. Over 8 eV ε₁ often grazes zero, so the plasmon can be many eV wide, and another zero could have counted. Its energy hasn't been tested against measurement."], "values": {"unscreened_plasma_energy_of_free_electrons_eV": 2.36, "least_unscreened_plasma_energy_over_polarisations_eV": 1.67, "polarisation_of_plasmon_and_onset": "along c", "lowest_plasmon_eV": 18.7, "interband_onset_eV": null, "reflectance_percent": {"450 nm": 47, "550 nm": 47, "633 nm": 59, "650 nm": 60}, "permittivity_at_633_nm": {"ε1": -6.0, "ε2": 18}, "dip_in_reflectance": {"wavelength_nm": 510, "reflectance_percent": 41}, "interband_ε2": {"0.5 eV": 58, "0.75 eV": 43, "1 eV": 34, "1.25 eV": 46, "1.5 eV": 39, "2 eV": 17, "3 eV": 16, "5 eV": 7.6}, "plasmonic_quality_−ε1/ε2_at_633_nm": 0.33, "colour_CIELAB": {"L*": 75, "a*": 10, "b*": 3, "C*": 11}, "sunlight_absorbed_by_an_opaque_piece_percent": 43, "daylight_through_a_10_nm_film_percent": 32, "width_of_hyperbolic_range_eV": 0.0, "absorption_of_a_small_sphere_in_water_um2_per_um3": {"400 to 700 nm": 15, "700 to 1350 nm": 3.8}, "mean_interband_ε2_from_800_to_2500_nm": 43}, "structure": {"cell": {"a": 6.777, "c": 3.46}, "sites": [["Ti", "3f", 0.2542, 0, 0], ["Ti", "3g", 0.5987, 0, 0.5], ["Si", "2c", "1/3", "2/3", 0], ["P", "1b", 0, 0, 0.5]], "relaxed_in": "r²SCAN", "starting_structure": "a calculated one, made by putting other elements into a structure from the Materials Project or the Crystallography Open Database and relaxing it with the learned potential PET-OMat"}, "ground_state": {"method": "r²SCAN", "program": "dft", "energy_above_hull_meV_per_atom": 0, "magnetic_order": "none"}, "notes_on_the_results": {"notes": ["The free electrons' plasma energy is 2.36 eV (1.7 across c and 3.3 along c). The plasmon is given for light polarised along c, where the crystal conducts best. That polarisation's ε₁ first rises through zero at 0.53 eV, but with an ε₂ of 41 that is too damped to count as a plasmon. The lowest zero that is sharp, or has little loss, is the plasmon at 18.70 eV.", "Up to 8 eV, the mean ε₂ of the transitions between bands has local peaks of 46 at 1.2 eV, 16 at 2.9 eV and 13 at 5.5 eV. For light polarised along c, the ε₂ of the transitions between bands is already over 1 at 0.3 eV, the lowest energy that is looked at, so no onset is given. A clear window, in which it stays under 1 just above the plasmon, is looked for only where the plasmon lies under 5 eV.", "At 633 nm, depending on the polarisation, it reflects 62% across c and 55% along c, a contrast of 7 points.", "Between 0.5 and 5 eV, a small sphere of it in water absorbs with its most prominent peak at 4.68 eV, where its cross-section for each volume is 51 μm² per μm³ and ε is −1.4 + 7.8i for the polarisation that absorbs most. The sphere's plasmon needs ε₁ near −3.5 and a small ε₂.", "From 2.95 eV to 3.63 eV, ε₁ is negative for one polarisation and positive for another, and that is the widest of several such stretches. But to count as hyperbolic it has to be larger in size than ε₂ in both, and no such range is 0.05 eV wide. Within that stretch it comes nearest at 3.32 eV, where ε is −2.1 + 12i across c and 2.2 + 13i along c."]}, "run_times": {"this_property": ["r²SCAN single point with independent-particle optics (9 atoms, 637 k-points, 116 bands, k·p interpolation between the k-points): 70 s on 4 vCPUs (AMD EPYC)."]}}